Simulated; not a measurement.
{"formula": "Na2NpHfN4", "space_group": "P2/m", "property": "relaxed structure and formation energy", "method": {"name": "r²SCAN", "program": "dft", "known_error": "On compounds of Pa to Cm in our tests, with or without rVV10, it missed over 50 measured formation enthalpies by 0.07 to 0.08 eV per atom and 147 volumes by 2.2% on average. Its competing phases and elements may have used any of our builds."}, "notes": ["A learned potential took the relaxation's first steps, and DFT finished it. No distortion of lower symmetry was looked for, except any that an order of spins or orbitals brings, so the crystal may be unstable against one.", "The values with spin–orbit coupling rest on a further run, with no atom moved and the spins started along c. All the others leave it out. With Pa to Cm we haven't tested the coupling's effect on the formation energy against measurement, and it can differ much between functionals and between programs.", "In our tests the cohesive energies of 22 transition metals missed by 0.4 eV per atom on average, and a compound carries its elements' errors in proportion.", "In our tests the cohesive energies of Th to Cm missed by up to 1 eV per atom.", "A label such as Na1 counts that element's sites, in the structure's order.", "The formation energy is relative to bcc Na, α-Np, hcp Hf and N₂ molecules.", "Our list of phases has no other structure of this formula, so none was compared.", "A partly filled 5f shell has several states in r²SCAN, and a calculation can end in one that is up to 0.1 eV per atom above the lowest, with another gap and another ranking of the magnetic orders.", "The moments on neptunium are the spins alone, without the orbital moment, which opposes the spin and is usually as large or larger. The real moments on neptunium, and their order, may be quite different, or they may vanish.", "Neptunium has no stable isotope, so this crystal is radioactive.", "With spin–orbit coupling a gap in r²SCAN is usually too narrow, so it needn't be nearer the real one than the gap without.", "r²SCAN can choose the wrong magnetic order, or give one to a crystal that really has none."], "values": {"formation_energy_eV_per_atom": -1.229, "energy_above_hull_meV_per_atom": 0, "cohesive_energy_eV_per_atom": 5.23, "band_gap_eV": 1.25, "gap_is_direct": false, "least_direct_gap_eV": 1.28, "density_g_per_cm3": 7.93, "volume_Å3_per_atom": 13.55, "magnetic_order": "antiferromagnetic", "kind_of_order_is_decided_in_this_method": true, "net_moment_μB_per_formula_unit": 0.0, "formation_energy_with_spin_orbit_eV_per_atom": -1.26, "band_gap_with_spin_orbit_eV": 0.88, "dimensions_of_bonding": 3, "is_polar": false, "nearest_neighbours_Å": {"Np–N": 2.11, "Hf–N": 2.19, "Na–N": 2.54}, "neighbours": {"Na1": "6 N (2 at 2.54 and 4 at 2.61 Å) [NaN₆ octahedron, angles 78 to 102°]", "Na2": "6 N (2 at 2.61 and 4 at 2.63 Å) [NaN₆ octahedron, angles 80 to 100°]", "Np": "6 N (2 at 2.11 and 4 at 2.21 Å), 4 Hf at 3.30 Å and 2 Np at 3.39 Å [NpN₆ octahedron, angles 80 to 100°]", "Hf": "6 N (2 at 2.19 and 4 at 2.24 Å), 4 Np at 3.30 Å and 2 Hf at 3.39 Å [HfN₆ octahedron, angles 81 to 99°]", "N1": "1 Hf at 2.19 Å, 2 Np at 2.21 Å and 3 Na (1 at 2.54 and 2 at 2.63 Å)", "N2": "1 Np at 2.11 Å, 2 Hf at 2.24 Å and 3 Na at 2.61 Å"}, "shortest_distances_of_other_pairs_Å": {"Na–Na": 3.3, "Na–Np": 3.41, "Na–Hf": 3.41}, "lowest_mixture_of_other_formulas": [{"formula": "NaNpN2", "space_group": "C2/m", "share_of_atoms": 0.5, "formation_energy_eV_per_atom": -1.157, "structure_is_from": "OQMD"}, {"formula": "NaHf2N3", "space_group": "P-3m1", "share_of_atoms": 0.375, "formation_energy_eV_per_atom": -1.664, "structure_is_by_analogy": true}, {"formula": "NaN2", "space_group": "P4/mmm", "share_of_atoms": 0.094, "formation_energy_eV_per_atom": -0.142, "structure_is_from": "OQMD"}, {"formula": "Na", "share_of_atoms": 0.031}], "energy_above_that_mixture_meV_per_atom": -13}, "structure": {"cell": {"a": 5.671, "b": 3.391, "c": 5.925, "beta": 107.97}, "sites": [["Na", "1a", 0, 0, 0], ["Na", "1e", 0.5, 0.5, 0], ["Np", "1f", 0, 0.5, 0.5], ["Hf", "1g", 0.5, 0, 0.5], ["N", "2m", 0.2252, 0, 0.6902], ["N", "2n", 0.262, 0.5, 0.3136]], "relaxed_in": "r²SCAN", "before_relaxation": {"source": "a calculated one from the Alexandria database", "space_group": "P2/m", "cell": {"a": 5.701, "b": 3.397, "c": 5.982, "beta": 107.94}, "sites": [["Na", "1a", 0, 0, 0], ["Na", "1e", 0.5, 0.5, 0], ["Np", "1f", 0, 0.5, 0.5], ["Hf", "1g", 0.5, 0, 0.5], ["N", "2m", 0.2245, 0, 0.6884], ["N", "2n", 0.2627, 0.5, 0.3146]]}}, "notes_on_the_results": {"notes": ["The hull is built from a list of measured and predicted phases of these elements, in the same method. Most of those were relaxed by a learned potential and then loosely by DFT, which in a few left the potential's cell as it was. Where a further search of such a phase's structure and magnetic order ended lower and lowers the hull, that result counts.", "Through its 6 N, Na1 shares edges with 6 Na, 4 Np and 2 Hf, and corners with 6 Hf. Through its 6 N, Na2 shares edges with 6 Na, 2 Np and 4 Hf, and corners with 6 Np. Through its 6 N, Np shares edges with 6 Na, 2 Np and 4 Hf, and corners with 6 Na. Through its 6 N, Hf shares edges with 6 Na, 4 Np and 2 Hf, and corners with 6 Na.", "The relaxed crystal is itself among the listed phases, one from Alexandria.", "Its gap is called direct or indirect in the zone of the magnetic cell, which is twice as large as the crystal's primitive cell and folds its bands. r²SCAN puts the filled 5f levels of neptunium too high and the empty ones too low, so the real gap may be much wider than r²SCAN's."]}, "run_times": {"relaxation_and_ground_state": ["The learned potential PET-OMat, first guess at the structure, which DFT may not use (8 atoms): 10 s on 4 vCPUs (AMD EPYC).", "r²SCAN single point, 17 runs: from 3 s (8 atoms, 54 k-points, light settings) to 36 s (8 atoms, 80 k-points, spin-polarised) on 4 vCPUs, summing to 3.6 min.", "r²SCAN single point, 11 runs (spin-polarised): from 8 s (16 atoms, 36 k-points, light settings) to 24 s (32 atoms, 16 k-points, light settings) on 16 vCPUs (Intel Xeon), summing to 2.8 min.", "r²SCAN relaxation (8 atoms, 168 k-points, spin-polarised, 6 steps): 33 s on 16 vCPUs (Intel Xeon).", "r²SCAN single point with band energies, 3 runs (16 atoms, 192 k-points, spin-polarised): from 36 s (bands at 103 k-points) to 43 s (bands at 34 k-points) on 16 vCPUs (Intel Xeon), summing to 1.9 min.", "r²SCAN single point with band energies (16 atoms, 36 k-points, bands at 13 k-points, spin-polarised): 16 s on 4 vCPUs (AMD EPYC).", "r²SCAN+SOC single point with band energies, 2 runs (16 atoms, 36 k-points): 84 s (bands at 13 k-points) and 11 min (with a search for the band edges over many further k-points) on 16 vCPUs (Intel Xeon).", "Together these used 5.0 vCPU-hours."]}}